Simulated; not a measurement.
{"formula": "BaAgAsSe3", "space_group": "C2/m", "property": "relaxed structure and formation energy", "method": {"name": "r²SCAN+rVV10", "program": "dft"}, "notes": ["A learned potential took the relaxation's first steps, and DFT finished it. No distortion of lower symmetry was looked for, except any that an order of spins or orbitals brings, so the crystal may be unstable against one.", "The hull is built from a list of measured and predicted phases of these elements, in the same method. Most of those were relaxed by a learned potential and then loosely by DFT, which in a few left the potential's cell as it was.", "In our tests the cohesive energies of 22 transition metals missed by 0.4 eV per atom on average, and a compound carries its elements' errors in proportion.", "A label such as Se1 counts that element's sites, in the structure's order.", "Our list of phases has no other structure of this formula, so none was compared.", "r²SCAN+rVV10 puts Cu's and Ag's filled d levels too high, so such a compound's gap is typically 0.6 to 1.1 eV too narrow, and can close."], "values": {"formation_energy_eV_per_atom": -0.869, "energy_above_hull_meV_per_atom": 78, "cohesive_energy_eV_per_atom": 3.63, "band_gap_eV": 0.85, "gap_is_direct": false, "least_direct_gap_eV": 1.05, "density_g_per_cm3": 5.53, "volume_Å3_per_atom": 27.88, "magnetic_order": "none", "dimensions_of_bonding": 3, "is_polar": false, "nearest_neighbours_Å": {"As–Se": 2.33, "Ag–Se": 2.6, "Ba–Se": 3.23}, "neighbours": {"Ag": "4 Se (2 at 2.60 and 2 at 2.83 Å) and 1 Ag at 2.94 Å [AgSe₄, with angles of 93, 96, 117 and 162°]", "Ba": "7 Se at 3.23 to 3.58 Å", "As": "3 Se (1 at 2.33 and 2 at 2.45 Å) [AsSe₃ trigonal pyramid]", "Se1": "1 As at 2.33 Å, 2 Ag at 2.83 Å and 1 Ba at 3.28 Å", "Se2": "1 As at 2.45 Å, 1 Ag at 2.60 Å (As–Se–Ag 108°) and 3 Ba (1 at 3.23, 1 at 3.38 and 1 at 3.58 Å)"}, "lowest_mixture_of_other_formulas": [{"formula": "Ba2As2Se5", "space_group": "P2_1", "share_of_atoms": 0.75, "formation_energy_eV_per_atom": -1.222, "structure_is_from": "the Materials Project"}, {"formula": "Ag2Se", "space_group": "P2_12_12_1", "share_of_atoms": 0.25, "formation_energy_eV_per_atom": -0.125, "structure_is_from": "the Materials Project"}], "energy_above_that_mixture_meV_per_atom": 78}, "structure": {"cell": {"a": 10.785, "b": 7.603, "c": 8.887, "beta": 113.32}, "sites": [["Ag", "4g", 0, 0.1934, 0], ["Ba", "4i", 0.2078, 0, 0.6751], ["As", "4i", 0.4098, 0, 0.32], ["Se", "4i", 0.239, 0, 0.0578], ["Se", "8j", 0.0462, 0.2474, 0.3066]], "relaxed_in": "r²SCAN+rVV10", "before_relaxation": {"source": "a calculated one from the Alexandria database", "space_group": "C2/m", "cell": {"a": 11.042, "b": 7.814, "c": 9.016, "beta": 114.22}, "sites": [["Ag", "4g", 0, 0.1919, 0], ["Ba", "4i", 0.2095, 0, 0.6818], ["As", "4i", 0.4133, 0, 0.3219], ["Se", "4i", 0.2347, 0, 0.0599], ["Se", "8j", 0.0463, 0.2508, 0.3063]]}}, "notes_on_the_results": {"notes": ["Through its 4 Se, Ag shares edges with 1 Ag and 2 Ba, and corners with 4 Ba and 4 As. Through its 7 Se, Ba shares a face with 1 Ba, edges with 2 Ag, 2 Ba and 1 As, and corners with 4 Ag, 4 Ba and 5 As. Through its 3 Se, As shares an edge with 1 Ba, and corners with 4 Ag and 5 Ba.", "The formation energy is relative to fcc Ag, bcc Ba, grey As and trigonal Se.", "No moments survive from a start with parallel spins.", "The band gap is indirect, from the zone-boundary point k = (0, 0, 0.5) to the zone-boundary point k = (1, 0, 0). The least direct gap lies at the zone-boundary point k = (1, 0, 0). Here k is in the reciprocal axes of the conventional cell."], "on_the_method": {"known_error": "On compounds with a large volume per atom in our tests, it missed measured formation enthalpies by 0.06 eV per atom and volumes by 1.7% on average. Its competing phases and elements may have used any of our builds. Put on one zero, their energies agreed within 0.13 meV per atom in nine of ten, but about one magnetic run in fifty ended in another state."}}, "run_times": {"relaxation_and_ground_state": ["The learned potential PET-MAD, first guess at the structure, which DFT may not use (12 atoms): 14 s on 4 vCPUs (AMD EPYC).", "r²SCAN+rVV10 single point (12 atoms, 32 k-points, spin-polarised): 21 s on 4 vCPUs (AMD EPYC).", "r²SCAN+rVV10 single point, 2 runs (12 atoms): 9 s (147 k-points) and 10 s (144 k-points) on 16 vCPUs (AMD EPYC).", "r²SCAN+rVV10 relaxation, 2 runs (12 atoms): 8 s (60 k-points, 2 steps) and 11 s (32 k-points, 8 steps) on 16 vCPUs (AMD EPYC).", "r²SCAN+rVV10 single point with band energies, 2 runs (12 atoms, 75 k-points): 8 s (bands at 18 k-points) and 20 s (bands at 116 k-points) on 16 vCPUs (AMD EPYC).", "Together these used 20 vCPU-minutes."]}}